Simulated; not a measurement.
{"formula": "Bi2O3", "space_group": "P-42_1c", "property": "barrier to an ion's migration", "of": {"ion": "O", "charge": -2, "mechanism": "vacancy", "path": "the easiest"}, "method": {"name": "HSE06 in a supercell, on paths from nudged elastic bands in the learned potential PET-MAD", "program": "The DFT code, with UPET 0.3.1 and ASE 3.30 for the paths", "known_error": "In our tests on 21 barriers of charged defects in insulators, nearly all of them vacancies, HSE06 missed the measured one by 0.16 eV on average and was too low in 17, where r²SCAN missed by 0.13 eV."}, "notes": ["The barrier is the least energy, above the lowest form of one isolated vacancy, at which the hops that were found join into an endless path. The energy to make the vacancy, its binding to other defects, and zero-point motion are left out.", "The supercell has 80 atoms and repeats every 11.3 Å, with the crystal's lattice held. The vacancy is made by removing O²⁻, against a uniform background charge, so no polaron goes with it. The lattice is r²SCAN's, and HSE06's own could give another barrier. The potential has no notion of charge, so its own energies may be those of another charge.", "The potential's own figures and the size corrections come from structures that the learned potential PET-MAD relaxed and DFT didn't. The potential was trained on r²SCAN, and has no notion of charge.", "Each energy has its own size correction, for the strain between the defect and its periodic copies, which the potential finds in a cell of 320 atoms. By a sum over point charges, the charge's interaction with its copies makes the barrier too high by about 0.4 eV divided by the static permittivity, which wasn't calculated.", "HSE06 samples the supercell's whole zone with one special k-point.", "An element's sites are numbered in the order in which the structure lists them.", "The search follows a limited number of forms and hops, and can miss a lower path.", "Fixed settings of the search for hops, unless a run says otherwise: BFGS relaxes the defect's forms to 0.015 eV/Å or for 150 steps, whichever comes first. Each hop is first relaxed halfway along, in up to 5 of the roomiest ways past the atoms in between. Only hops that may bear on a barrier, and a few more, get a band, by one of those ways. Another way gets one only if its middle lies below that band's top, so a lower way can be missed. A band starts with 5 to 9 images between its ends, and has springs of 1 eV/Å² and the improved tangent. FIRE moves it to 0.3 eV/Å or for 25 steps, and then, with its top image climbing and looser limits for the others, to 0.04 eV/Å or for 80 steps. A band that passes a resting place is split there. A top image that hasn't settled is then moved on its own, by BFGS. A hop is given up if its ends relax to other places, if over 0.12 eV/Å is left on its top image, or if an atom jumps over 2.2 Å between images. In a larger cell BFGS relaxes each form and saddle to 0.01 eV/Å or for 110 steps, with a saddle kept from moving along its unstable mode, or along its band if none is found. It counts as lost there if its fastest atom's distance to one of its 4 nearest neighbours changes by over 0.3 Å. Any band still running 120 minutes into the search is stopped, and so is any relaxation at 180 minutes.", "Fixed settings of the denser bands in PET-MAD: up to 12 hops that still have no saddle, and may decide the easiest path or the barrier that was asked for, get such bands from two starts, and keep the lower. Those have 7 to 35 images between their ends, whatever number the run has set, and springs of 5 eV/Å². FIRE moves them whole for up to 250 steps, and only then do their top images climb, by BFGS. They are given up 220 minutes into the search, and in this potential the search's other two limits on time are 180 minutes longer than usual.", "Fixed settings of DFT's correction of a hop: it takes up to 10 quasi-Newton steps, which start from the potential's force constants and move no atom over 0.2 Å. They end once the next is predicted to change the energy by under 0.02 eV, or 0.06 after the last that is allowed, and that change is added. A saddle whose first forces reach 0.15 eV/Å (rms) is also tested by a step off it, if any step is left. HSE06 takes its own such steps after the semilocal functional's, from that one's geometry and force constants wherever it has settled the cell.", "The values leave out spin–orbit coupling.", "The remaining notes are on the crystal's structure and ground state.", "A real form can lie above another if it is made at high pressure or temperature. DFT can also misrank two forms, as r²SCAN puts rutile above anatase, and hcp Co above bcc.", "With spin–orbit coupling a gap in r²SCAN is usually too narrow, so it needn't be nearer the real one than the gap without."], "values": {"barrier_eV": 0.71, "path_crosses_the_crystal": "along c", "hops_calculated_in_DFT": [{"between": "O2 and O2", "length_Å": 3.07, "saddle_above_the_lowest_form_eV": 0.71}], "neighbours_of_the_moving_ion": {"at_the_limiting_saddle": "2 Bi at 2.11 Å and 4 O at 2.97 to 3.42 Å", "nearest_other_atom_there": "Bi at 3.45 Å", "nearest_Bi_there_had_they_not_moved": "1.84 to 2.13 Å", "nearest_Bi_when_it_is_on_its_lattice_site": "3 at 2.12 to 2.38 Å"}, "size_correction_in_the_barrier_eV": 0.04, "by_the_learned_potential_alone": {"barrier_eV": 0.7, "energies_along_the_limiting_hop_without_size_correction_eV": [0.0, 0.46, 0.65, 0.6, 0.41, 0.17, 0.01], "limiting_hop_bows_by_Å": 0.3}}, "structure": {"cell": {"a": 7.851, "c": 5.637}, "sites": [["Bi", "8e", 0.0271, 0.2586, 0.243], ["O", "4d", 0, 0.5, 0.4018], ["O", "8e", 0.1794, 0.2111, 0.5467]], "relaxed_in": "r²SCAN", "starting_structure": "a measured one from the Crystallography Open Database"}, "ground_state": {"method": "r²SCAN", "program": "dft", "energy_above_hull_meV_per_atom": 8, "magnetic_order": "none"}, "notes_on_the_results": {"notes": ["As the potential relaxes it, without DFT, the vacancy is lowest at O2. It is 1.35 eV higher at O1.", "For comparison, r²SCAN by the DFT code puts the limiting saddle 0.70 eV above the same form of the vacancy, with the same correction for the cell's size, where HSE06 has 0.71.", "On the vacancy as r²SCAN had relaxed it, HSE06 found forces of 0.26 eV/Å (rms), and took 1 step, which moved atoms by up to 0.05 Å. On the saddle as r²SCAN had relaxed it, HSE06 found forces of 0.26 eV/Å (rms), and took 1 step, which moved atoms by up to 0.09 Å.", "Of 9 candidate hops, the potential has a finished band for 6. With no correction for the cell's size, it has the limiting hop's top at 0.65 eV. The lowest hops that this calculation left to the potential are one from O2 to O2, of 3.12 Å, with its top at 0.77 eV; one from O2 to O1, of 2.79 Å, at 1.47 eV; one from O2 to O2, of 4.35 Å in the ab plane, at 1.49 eV. Those with no finished band include one from O1 to O1, of 2.82 Å along c, whose roughly relaxed middle lies at 1.55 eV.", "HSE06's barrier was sought only for the easiest path. In the semilocal functional, the easiest path takes 0.70 eV, and joining hops into one network in all three directions takes 0.79 eV without a size correction, by a calculation that rests partly on structures which only the potential relaxed.", "In the supercell the potential has 0.65 eV for the saddle that limits its own easiest path, and on the same structures, with no atom moved, a second potential, PET-OMat, has 0.57 eV.", "The remaining notes are on the crystal's structure and ground state.", "The crystal lies 8 meV per atom above another structure of this formula, a measured one (COD 1526458) in space group P2_1/c.", "Without spin–orbit coupling, a wide gap in r²SCAN of an oxide of Bi is typically within about 10% of the measured edge of absorption."]}, "run_times": {"this_property": ["HSE06 single point, 6 runs: from 24 s (20 atoms, 16 k-points) to 98 s (79 atoms, 1 k-point, charged cell) on 16 vCPUs (AMD EPYC), summing to 7.7 min.", "The learned potential PET-MAD, relaxations and nudged elastic bands for a vacancy's hops, then single points of the smaller cell in PET-OMat (79 atoms, at least 6 paths, minima and saddles relaxed again with 319 atoms): 14 min on 16 vCPUs (Intel Xeon).", "The learned potential PET-MAD, finite-difference Hessian to precondition DFT's steps, 2 runs (79 atoms): 59 s each on 4 vCPUs (Intel Xeon).", "r²SCAN single point, 2 runs (79 atoms, 1 k-point, charged cell): 63 to 70 s each on 4 vCPUs (AMD EPYC).", "r²SCAN single point, 2 runs (79 atoms, 1 k-point, charged cell): 33 to 35 s each on 4 vCPUs (AMD EPYC).", "Together these used 6.3 vCPU-hours."]}}